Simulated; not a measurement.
{"formula": "PtCu6Au3", "space_group": "P2_1/m", "property": "relaxed structure and formation energy", "method": {"name": "r²SCAN", "program": "dft", "known_error": "On alloys and other crystals with few anions or none in our tests, it missed measured formation enthalpies by 0.05 eV per atom and volumes by 1.5% on average. Its competing phases and elements may have used any of our builds. Put on one zero, their energies agreed within 0.13 meV per atom in nine of ten, but about one magnetic run in fifty ended in another state."}, "notes": ["A learned potential took the relaxation's first steps, and DFT finished it. No distortion of lower symmetry was looked for, except any that an order of spins or orbitals brings, so the crystal may be unstable against one.", "The values with spin–orbit coupling rest on a further run, with no atom moved. All the others leave it out.", "The hull is built from a list of measured and predicted phases of these elements, in the same method. Most of those were relaxed by a learned potential and then loosely by DFT, which in a few left the potential's cell as it was.", "In our tests the cohesive energies of 22 transition metals missed by 0.4 eV per atom on average, and a compound carries its elements' errors in proportion.", "The states at the Fermi level are averaged over about 0.1 eV.", "A label such as Cu1 counts that element's sites, in the structure's order.", "The formation energy is relative to fcc Pt, fcc Cu and fcc Au.", "Our list of phases has no other structure of this formula, so none was compared."], "structure": {"cell": {"a": 7.141, "b": 4.41, "c": 9.395, "beta": 111.55}, "sites": [["Pt", "2e", 0.1131, 0.25, 0.0741], ["Cu", "2e", 0.1161, 0.25, 0.5742], ["Cu", "2e", 0.3113, 0.25, 0.3686], ["Cu", "2e", 0.5019, 0.25, 0.1794], ["Cu", "2e", 0.5106, 0.25, 0.6727], ["Cu", "2e", 0.7146, 0.25, 0.964], ["Cu", "2e", 0.9011, 0.25, 0.7761], ["Au", "2e", 0.3273, 0.25, 0.877], ["Au", "2e", 0.7044, 0.25, 0.4791], ["Au", "2e", 0.9157, 0.25, 0.2781]], "relaxed_in": "r²SCAN", "before_relaxation": {"source": "a calculated one from the Alexandria database", "space_group": "P2_1/m", "cell": {"a": 7.216, "b": 4.46, "c": 9.532, "beta": 111.35}, "sites": [["Pt", "2e", 0.111, 0.25, 0.0734], ["Cu", "2e", 0.1144, 0.25, 0.5728], ["Cu", "2e", 0.3092, 0.25, 0.3667], ["Cu", "2e", 0.4998, 0.25, 0.1781], ["Cu", "2e", 0.509, 0.25, 0.6723], ["Cu", "2e", 0.7138, 0.25, 0.9639], ["Cu", "2e", 0.8997, 0.25, 0.7756], ["Au", "2e", 0.3261, 0.25, 0.8769], ["Au", "2e", 0.7031, 0.25, 0.4786], ["Au", "2e", 0.9136, 0.25, 0.2771]]}}, "values": {"formation_energy_eV_per_atom": -0.069, "energy_above_hull_meV_per_atom": 27, "cohesive_energy_eV_per_atom": 4.0, "band_gap_eV": 0.0, "states_at_fermi_level_per_eV_per_atom": 0.29, "unenhanced_sommerfeld_coefficient_mJ_per_K2_per_mol_of_atoms": 0.69, "density_g_per_cm3": 14.09, "volume_Å3_per_atom": 13.76, "magnetic_order": "none", "formation_energy_with_spin_orbit_eV_per_atom": -0.075, "band_gap_with_spin_orbit_eV": 0.0, "states_at_fermi_level_with_spin_orbit_per_eV_per_atom": 0.3, "dimensions_of_bonding": 3, "is_polar": false, "nearest_neighbours_Å": {"Cu–Cu": 2.57, "Cu–Au": 2.58, "Pt–Cu": 2.58}, "neighbours": {"Pt": "8 Cu at 2.58 to 2.65 Å, 2 Au at 2.77 and 2.80 Å and 2 Pt at 2.79 Å [anticuboctahedron]", "Cu1": "7 Au at 2.62 to 2.74 Å and 5 Cu at 2.62 to 2.84 Å [anticuboctahedron]", "Cu2": "1 Pt at 2.60 Å, 7 Cu at 2.61 to 2.77 Å and 4 Au (1 at 2.61, 1 at 2.63 and 2 at 2.65 Å) [anticuboctahedron]", "Cu3": "1 Pt at 2.58 Å, 6 Cu at 2.61 to 2.94 Å and 5 Au (2 at 2.65, 2 at 2.67 and 1 at 2.75 Å) [anticuboctahedron]", "Cu4": "8 Cu at 2.58 to 2.68 Å and 4 Au (1 at 2.66, 1 at 2.69 and 2 at 2.76 Å) [anticuboctahedron]", "Cu5 and Cu6": "5 Cu at 2.57 to 2.94 Å, 4 Au at 2.58 to 2.84 Å and 3 Pt at 2.61 to 2.65 Å [anticuboctahedron]", "Au1": "9 Cu at 2.58 to 2.84 Å, 1 Pt at 2.80 Å and 2 Au at 2.85 Å [anticuboctahedron]", "Au2": "11 Cu at 2.61 to 2.76 Å and 1 Au at 2.82 Å [anticuboctahedron]", "Au3": "8 Cu at 2.62 to 2.77 Å, 1 Pt at 2.77 Å and 3 Au (1 at 2.82 and 2 at 2.85 Å) [anticuboctahedron]"}, "lowest_mixture_of_other_formulas": [{"formula": "CuAu", "space_group": "P4/mmm", "share_of_atoms": 0.6, "formation_energy_eV_per_atom": -0.055, "structure_is_from": "the Materials Project"}, {"formula": "PtCu3", "space_group": "Pm-3m", "share_of_atoms": 0.4, "formation_energy_eV_per_atom": -0.158, "structure_is_from": "the Materials Project"}], "energy_above_that_mixture_meV_per_atom": 27}, "notes_on_the_results": {"notes": ["No lower state came from starting with parallel or opposed spins."]}, "run_times": {"relaxation_and_ground_state": ["The learned potential PET-MAD, first guess at the structure, which DFT may not use (20 atoms): 14 s on 4 vCPUs (Intel Xeon).", "r²SCAN single point (20 atoms, 36 k-points, spin-polarised): 33 s on 4 vCPUs (Intel Xeon).", "r²SCAN single point, 11 runs: from 13 s (20 atoms, 120 k-points, light settings) to 80 s (40 atoms, 60 k-points, spin-polarised, light settings) on 16 vCPUs (Intel Xeon), summing to 7.0 min.", "r²SCAN relaxation, 2 runs (20 atoms): 40 s (140 k-points, 5 steps) and 48 s (324 k-points, 4 steps) on 16 vCPUs (Intel Xeon).", "r²SCAN single point with band energies (20 atoms, 180 k-points, bands at 234 k-points): 65 s on 16 vCPUs (Intel Xeon).", "r²SCAN single point with density of states (20 atoms, 72 k-points, 576-point k-mesh for the density of states): 31 s on 16 vCPUs (Intel Xeon).", "r²SCAN+SOC single point with density of states (20 atoms, 72 k-points, 576-point k-mesh for the density of states): 3.3 min on 16 vCPUs (Intel Xeon).", "Together these used 3.6 vCPU-hours."]}}